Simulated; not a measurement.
{"defect": "a vacancy of N", "place": "4.3 Å inside the electrode from interface 1", "stack": "monoclinic ZrO₂(010) between TiN(001) electrodes with 5.5 more O per nm²", "series": ["A vacancy of N, in a stack of monoclinic ZrO₂(010) between TiN(001) electrodes with 5.5 more O per nm², by its depth"], "model": "The clean cell has 300 atoms and an area of 108 Å², with sides of 10.7 and 10.8 Å. It repeats the electrode and the oxide with no vacuum, so it's a shorted capacitor with two interfaces, whose outer planes of metal are 22.0 Å apart. The electrode is 5 atomic planes of rock-salt TiN(001). It's strained by +3.3% and −2.3% in the plane, to fit the oxide, which has r²SCAN's lattice. The oxide has 6 O atoms beyond its formula for each interface. From interface 1 to 2, its planes of 8 cations have 14, 16, 16, 16, 16, 16, 16 and 14 O atoms before, between and after them. The learned potential PET-MAD annealed its faces from 2200 K, with springs that kept the electrode whole and the layers from mixing. r²SCAN took the lowest of 3 such stacks, tried 14 local disturbances on it (none of the last round lowered it by over 0.06 eV), and relaxed its atoms and period. It is one model, and a real interface has many structures.", "method": "Plane-wave PAW DFT, with waves that fade out about a cutoff of 510 eV and end at 561, a shifted 2×2×1 k-mesh and 0.2 eV of Gaussian smearing, extrapolated to none. The meta-GGA r²SCAN relaxed all the atoms. The screened hybrid HSE06, the meta-GGA LAK and the GGA PBEsol are single points on its structures. Each functional's last run had a search for lower electronic states, and a free spin unless a note says otherwise. A hybrid gives the oxide the widest gap of these, and is the least suited to the metal. The learned potential PET-MAD relaxed 16 starts at this site. r²SCAN relaxed 1 of the resulting forms. Before r²SCAN's lowest form was chosen, another learned potential relaxed 64 distortions of the best so far, which gave no new form to try. The lattice is the clean stack's. Every formation energy includes r²SCAN's step to a 4×4×1 mesh, which is −0.01 eV. The oxide's band edges are its bulk's in the same functional, lined up by the potential at its inner atoms. The cell is neutral, so any charge on the defect comes from the electrodes, whose Fermi level sets it. Every value is for this cell's 9.2 × 10¹³ defects per cm², with no correction to a lone defect. Inside the oxide that density favours smaller charges, lowers a positive defect's levels and raises a negative one's. No value has vibrations or temperature.", "known_errors": "Against 10 measured barriers for electrons, in stacks with stoichiometric interfaces, HSE06 was 1.34 eV off on average (42% of their size), mostly too low. That failed our check, as it did no better between like cases than predicting no change. Against 8 measured barriers for electrons, in stacks with oxidised interfaces, HSE06 was 0.80 eV off on average (25% of their size), mostly too low. That failed our check, as it did no better between like cases than predicting no change. A defect's shift of the barrier had the measured sign in 9 of 9 cases in HSE06, as a median over sites, though 7 of those medians were under 0.1 eV. No formation energy or size of a shift was checked. Where this model's barriers differ from a real gate's, a defect inside the oxide can take another charge there, and its energy differs by about its charge times that. In r²SCAN, doubling the cell's area (at one k-point) lowered the formation energies of charged defects inside the oxide by 0.07 to 0.21 eV in HfO₂ (four cases, averaging 3.5% of their mean size) and by 0.4 to 0.5 eV in SiO₂ (three, 23%). It moved two in amorphous Al₂O₃ by −0.1 and +0.7 eV, the second of which had rebuilt the small cell's glass, and two at an interface by up to 0.06 eV. A harder search, from other random starts, agreed within 0.02 eV in 22 of 23 sampled cases, and lowered one O vacancy in a glass by 1.4 eV (23%). Both used only PET-MAD. Further starts from another learned potential lowered 5 of 50 cases by over 0.1 eV, by a median of 0.4 eV (19%) and up to 4.8, and the method says whether this case had those. No search annealed, so a lower form can still be missed, above all in a glass.", "notes": ["In LAK the program warned that some Bader basins are unstable, as they can be in a metal, so those atoms' charges are less sure."], "conventions": "A formation energy exchanges atoms with N₂ molecules. Edges and peaks count from the Fermi level, and the near atoms' places from the defect, with z rising through the oxide from interface 1 to 2. The barrier runs from the Fermi level to the oxide's conduction edge. The bands' shift fades towards a far electrode because the two are shorted. The barrier's shift follows that of the bands back to the nearer interface, and a positive one raises the electrode's effective work function.", "the_site_in_the_clean_stack_in_r²SCAN": [{"atom": "N53", "bonds_angstrom": ["Ti 2.08", "Ti 2.09", "Ti 2.11", "Ti 2.12", "Ti 2.16", "Ti 2.16"], "bader_charge": -1.85}], "formation_energy_eV": {"HSE06": 2.96, "LAK": 3.06, "r²SCAN": 3.2, "PBEsol": 2.98}, "electron_barrier_of_the_clean_interface_eV": {"HSE06": 1.68, "LAK": 1.42, "r²SCAN": 1.39, "PBEsol": 1.18}, "shift_of_that_barrier_eV": {"HSE06": 0.01, "LAK": 0.01, "r²SCAN": 0.02, "PBEsol": 0.02}, "agreement_of_the_functionals": {"formation_energy": "the same sign in all, with a spread of 0.24 eV, or 8% of its mean size", "shift_of_the_barrier": "within 0.02 eV of zero in all, with a spread of 0.01 eV"}, "relaxed_structure": {"r²SCAN": {"bonds_angstrom": {"Ti38": {"N5": 2.0, "N27": 2.09, "N32": 2.12, "N33": 2.14, "N26": 2.16}, "Ti86": {"N101": 1.91, "N75": 2.08, "N74": 2.12, "N80": 2.13, "N81": 2.17}, "Ti57": {"N58": 2.05, "N27": 2.12, "N50": 2.14, "N54": 2.16, "N75": 2.17}, "Ti64": {"N59": 2.06, "N80": 2.11, "N32": 2.12, "N60": 2.13, "N52": 2.16}, "Ti56": {"N49": 2.05, "N50": 2.1, "N26": 2.13, "N52": 2.13, "N74": 2.17}, "Ti65": {"N61": 2.07, "N60": 2.12, "N54": 2.12, "N81": 2.12, "N33": 2.16}}, "distances_across_the_vacancy_angstrom": {"Ti64–Ti65": {"now": 3.01, "clean": 2.92}, "Ti38–Ti57": {"now": 3.01, "clean": 2.93}, "Ti57–Ti56": {"now": 3.02, "clean": 2.93}, "Ti86–Ti57": {"now": 3.09, "clean": 2.98}, "Ti86–Ti64": {"now": 3.09, "clean": 2.98}, "Ti38–Ti64": {"now": 3.09, "clean": 2.98}}, "largest_move_of_a_host_atom_angstrom": {"within 5 Å": 0.09, "beyond": 0.03}, "near_atoms_angstrom": {"Ti38": [-0.02, 0.0, -2.14], "Ti57": [-2.12, 0.45, -0.03], "Ti86": [-0.01, 0.03, 2.18], "Ti64": [2.14, -0.47, 0.01], "Ti65": [-0.32, -2.22, -0.01], "Ti56": [0.32, 2.22, -0.02], "N52": [2.37, 1.68, 0.02], "N54": [-2.37, -1.7, 0.0], "N32": [2.05, -0.44, -2.11], "N80": [2.07, -0.43, 2.12], "N75": [-2.05, 0.42, 2.14], "N81": [-0.3, -2.13, 2.11], "N27": [-2.07, 0.44, -2.15], "N74": [0.31, 2.12, 2.15], "N26": [0.32, 2.14, -2.15], "N33": [-0.32, -2.12, -2.17], "N50": [-1.76, 2.56, 0.01], "N60": [1.77, -2.57, -0.01], "N101": [0.04, -0.03, 4.09], "N5": [-0.03, 0.03, -4.14], "N58": [-4.14, 0.83, -0.01], "N59": [4.16, -0.88, 0.01], "N49": [0.63, 4.25, -0.02], "N61": [-0.63, -4.26, -0.03]}}}, "electrons": {"HSE06": {"oxide_edges_nearest_the_defect_in_the_clean_stack_eV": {"valence": -3.53, "conduction": 1.68}, "bader_charges": {"Ti38": 1.68, "Ti86": 1.76, "Ti57": 1.56, "Ti64": 1.6, "Ti56": 1.56, "Ti65": 1.55}, "their_changes_from_the_clean_stack": {"Ti38": -0.27, "Ti86": -0.2, "Ti57": -0.27, "Ti64": -0.27, "Ti56": -0.28, "Ti65": -0.29}, "spin_on_the_near_atoms_muB": 0.0, "shift_of_the_oxide's_bands_eV_by_distance_from_that_interface": {"4 Å": 0.01, "8 Å": 0.01, "11 Å": 0.02, "14 Å": 0.02, "18 Å": 0.02}}, "LAK": {"oxide_edges_nearest_the_defect_in_the_clean_stack_eV": {"valence": -2.86, "conduction": 1.42}, "bader_charges": {"Ti38": 1.69, "Ti86": 1.79, "Ti57": 1.59, "Ti64": 1.62, "Ti56": 1.59, "Ti65": 1.57}, "their_changes_from_the_clean_stack": {"Ti38": -0.28, "Ti86": -0.2, "Ti57": -0.28, "Ti64": -0.26, "Ti56": -0.29, "Ti65": -0.31}, "spin_on_the_near_atoms_muB": 0.0, "shift_of_the_oxide's_bands_eV_by_distance_from_that_interface": {"4 Å": 0.01, "8 Å": 0.02, "11 Å": 0.03, "14 Å": 0.03, "18 Å": 0.03}}, "r²SCAN": {"oxide_edges_nearest_the_defect_in_the_clean_stack_eV": {"valence": -2.76, "conduction": 1.39}, "bader_charges": {"Ti38": 1.63, "Ti86": 1.72, "Ti57": 1.53, "Ti64": 1.56, "Ti56": 1.54, "Ti65": 1.53}, "their_changes_from_the_clean_stack": {"Ti38": -0.27, "Ti86": -0.2, "Ti57": -0.27, "Ti64": -0.26, "Ti56": -0.27, "Ti65": -0.28}, "spin_on_the_near_atoms_muB": 0.0, "shift_of_the_oxide's_bands_eV_by_distance_from_that_interface": {"4 Å": 0.01, "8 Å": 0.02, "11 Å": 0.03, "14 Å": 0.03, "18 Å": 0.03}}, "PBEsol": {"oxide_edges_nearest_the_defect_in_the_clean_stack_eV": {"valence": -2.41, "conduction": 1.18}, "bader_charges": {"Ti38": 1.54, "Ti86": 1.62, "Ti57": 1.45, "Ti64": 1.48, "Ti56": 1.46, "Ti65": 1.46}, "their_changes_from_the_clean_stack": {"Ti38": -0.24, "Ti86": -0.19, "Ti57": -0.25, "Ti64": -0.25, "Ti56": -0.25, "Ti65": -0.25}, "spin_on_the_near_atoms_muB": 0.0, "shift_of_the_oxide's_bands_eV_by_distance_from_that_interface": {"4 Å": 0.02, "8 Å": 0.02, "11 Å": 0.03, "14 Å": 0.03, "18 Å": 0.03}}}, "run_times": ["search of the defect's forms with the learned potential PET-MAD (299 atoms): 115 s on 16 vCPUs (Intel Xeon).", "relaxation with r²SCAN, 2 runs (299 to 300 atoms): 106 to 256 s each on 16 vCPUs (AMD EPYC).", "single point with r²SCAN, 4 runs (299 to 300 atoms): 220 to 904 s each on 32 vCPUs (AMD EPYC).", "relaxations with a learned potential, and not DFT (299 atoms): 10 s on one shared H100.", "single point with HSE06, 2 runs (299 to 300 atoms): 233 to 459 s each on one H200.", "single point with LAK, 2 runs (299 to 300 atoms): 577 to 961 s each on 32 vCPUs (AMD EPYC).", "single point with PBEsol, 2 runs (299 to 300 atoms): 418 to 613 s each on 32 vCPUs (AMD EPYC)."]}